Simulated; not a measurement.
{"formula": "YMnSn2", "space_group": "Pbam", "property": "relaxed structure and formation energy", "method": {"name": "r²SCAN", "program": "dft", "known_error": "On magnetic metals in our tests, it missed measured formation enthalpies by 0.08 eV per atom and volumes by 2% on average. Its competing phases and elements may have used any of our builds. Put on one zero, their energies agreed within 0.13 meV per atom in nine of ten, but about one magnetic run in fifty ended in another state."}, "notes": ["A learned potential took the relaxation's first steps, and DFT finished it. No distortion of lower symmetry was looked for, except any that an order of spins or orbitals brings, so the crystal may be unstable against one.", "The values with spin–orbit coupling rest on a further run, with no atom moved and the spins started along c. All the others leave it out.", "The hull is built from a list of measured and predicted phases of these elements, in the same method. Most of those were relaxed by a learned potential and then loosely by DFT, which in a few left the potential's cell as it was.", "In our tests the cohesive energies of 22 transition metals missed by 0.4 eV per atom on average, and a compound carries its elements' errors in proportion.", "The states at the Fermi level are averaged over about 0.1 eV.", "A label such as Y1 counts that element's sites, in the structure's order.", "Our list of phases has no other structure of this formula, so none was compared.", "r²SCAN puts grey tin, the reference for Sn, about 0.1 eV per atom too far below white tin, the metal (against the real difference in Mehl et al., arXiv:2010.07168). So a metal's formation energy can be about 0.1 eV too high for each Sn atom, as our fit to measured intermetallics also finds, with a wide scatter. That changes its energy above the hull only where elemental Sn is a competing phase.", "r²SCAN can give a metal moments that are too large, or that the real one lacks, and can choose the wrong order."], "values": {"formation_energy_eV_per_atom": -0.497, "energy_above_hull_meV_per_atom": 0, "cohesive_energy_eV_per_atom": 3.96, "band_gap_eV": 0.0, "states_at_fermi_level_per_eV_per_atom": 0.47, "unenhanced_sommerfeld_coefficient_mJ_per_K2_per_mol_of_atoms": 1.11, "density_g_per_cm3": 6.83, "volume_Å3_per_atom": 23.17, "magnetic_order": "ferromagnetic", "kind_of_order_is_decided_in_this_method": true, "net_moment_μB_per_formula_unit": 3.76, "formation_energy_with_spin_orbit_eV_per_atom": -0.498, "band_gap_with_spin_orbit_eV": 0.0, "states_at_fermi_level_with_spin_orbit_per_eV_per_atom": 0.45, "dimensions_of_bonding": 3, "is_polar": false, "nearest_neighbours_Å": {"Mn–Sn": 2.75, "Sn–Sn": 2.85, "Y–Sn": 3.03}, "neighbours": {"Y1": "7 Sn at 3.03 to 3.36 Å and 6 Mn (2 at 3.50, 2 at 3.54 and 2 at 3.58 Å)", "Y2": "8 Sn at 3.12 to 3.32 Å and 4 Mn at 3.50 to 3.65 Å", "Mn1": "6 Sn (2 at 2.84, 2 at 2.86 and 2 at 2.90 Å), 2 Mn at 3.03 Å and 4 Y (2 at 3.50 and 2 at 3.56 Å)", "Mn2": "6 Sn at 2.75 to 2.92 Å, 1 Mn at 3.03 Å and 5 Y at 3.50 to 3.65 Å", "Sn1": "2 Mn at 2.75 Å, 2 Sn at 2.91 and 3.41 Å and 6 Y (2 at 3.22 and 4 at 3.26 Å)", "Sn2": "4 Mn at 2.84 Å, 5 Y at 3.12 to 3.36 Å and 1 Sn at 3.41 Å", "Sn3": "2 Mn at 2.77 Å, 6 Sn (1 at 2.92 and 5 at 3.44 to 3.53 Å) and 4 Y (2 at 3.26 and 2 at 3.32 Å)", "Sn4": "4 Mn (2 at 2.86 and 2 at 2.87 Å), 2 Y at 3.20 Å and 6 Sn (2 at 3.44, 2 at 3.55 and 2 at 3.58 Å)", "Sn5": "5 Sn (1 at 2.85 and 4 at 3.49 to 3.58 Å), 3 Mn (1 at 2.89, 1 at 2.90 and 1 at 2.92 Å) and 3 Y (1 at 3.03 and 2 at 3.28 Å)"}, "shortest_distances_of_other_pairs_Å": {"Y–Y": 3.82}, "lowest_mixture_of_other_formulas": [{"formula": "YSn2", "space_group": "Cmcm", "share_of_atoms": 0.5, "formation_energy_eV_per_atom": -0.639, "structure_is_from": "the Materials Project"}, {"formula": "Mn3Sn", "space_group": "Pm-3m", "share_of_atoms": 0.333, "formation_energy_eV_per_atom": -0.056, "structure_is_by_analogy": true}, {"formula": "YSn", "space_group": "Cmcm", "share_of_atoms": 0.167, "formation_energy_eV_per_atom": -0.853, "structure_is_by_analogy": true}], "energy_above_that_mixture_meV_per_atom": -17}, "structure": {"cell": {"a": 10.669, "b": 11.708, "c": 8.902}, "sites": [["Y", "4g", 0.1651, 0.1797, 0], ["Y", "8i", 0.1709, 0.4517, 0.2478], ["Mn", "4e", 0, 0, 0.2441], ["Mn", "8i", 0.0836, 0.753, 0.2487], ["Sn", "4g", 0.0403, 0.6188, 0], ["Sn", "4g", 0.1305, 0.8985, 0], ["Sn", "4h", 0.0354, 0.6205, 0.5], ["Sn", "4h", 0.1216, 0.9032, 0.5], ["Sn", "8i", 0.1687, 0.1804, 0.3402]], "relaxed_in": "r²SCAN", "before_relaxation": {"source": "a calculated one from the Materials Project", "space_group": "Pbam", "cell": {"a": 10.486, "b": 11.462, "c": 9.019}, "sites": [["Y", "4g", 0.1645, 0.1796, 0], ["Y", "8i", 0.1714, 0.4524, 0.244], ["Mn", "4e", 0, 0, 0.243], ["Mn", "8i", 0.088, 0.7545, 0.2471], ["Sn", "4g", 0.0409, 0.6222, 0], ["Sn", "4g", 0.1285, 0.8993, 0], ["Sn", "4h", 0.0448, 0.6246, 0.5], ["Sn", "4h", 0.1239, 0.9051, 0.5], ["Sn", "8i", 0.162, 0.181, 0.3386]]}}, "notes_on_the_results": {"notes": ["The formation energy is relative to hcp Y (ferromagnetic in r²SCAN, unlike the real metal; the moments lower that metal by about 40 meV per Y atom), antiferromagnetic δ-Mn (lower in r²SCAN than its usual form) and grey Sn.", "The Mn₃Sn in the mixture lies 17 meV per atom below a measured form, which is in space group P6_3/mmc (COD 1522909).", "The relaxed crystal is itself among the listed phases, one from the Materials Project, and the Materials Project or the COD lists a sample in its space group."]}, "run_times": {"relaxation_and_ground_state": ["The learned potential PET-OMat, first guess at the structure, which DFT may not use (48 atoms): 15 s on 4 vCPUs (AMD EPYC).", "r²SCAN single point, 9 runs (48 atoms, spin-polarised): from 57 s (12 k-points) to 7.6 min (54 k-points, light settings) on 4 vCPUs, summing to 32 min.", "r²SCAN single point, 15 runs (spin-polarised): from 39 s (48 atoms, 54 k-points, light settings) to 3.6 min (96 atoms, 64 k-points) on 16 vCPUs, summing to 24 min.", "r²SCAN single point, 6 runs (spin-polarised): from 5 s (48 atoms, 48 k-points, light settings) to 13 s (96 atoms, 64 k-points) on one H100 GPU, summing to 43 s.", "r²SCAN relaxation, 2 runs (spin-polarised): 96 s (48 atoms, 54 k-points, 7 steps) and 3.9 min (96 atoms, 24 k-points, 6 steps) on 16 vCPUs (AMD EPYC).", "r²SCAN relaxation (96 atoms, 24 k-points, spin-polarised, 5 steps): 17 s on one H100 GPU.", "r²SCAN single point with band energies (48 atoms, 128 k-points, bands at 72 k-points, spin-polarised): 8.4 min on 16 vCPUs (Intel Xeon Platinum 8259CL).", "r²SCAN single point with density of states (48 atoms, 24 k-points, 192-point k-mesh for the density of states, spin-polarised): 82 s on 16 vCPUs (AMD EPYC).", "r²SCAN+SOC single point with density of states (48 atoms, 24 k-points, 192-point k-mesh for the density of states): 7.3 min on 16 vCPUs (AMD EPYC).", "Together these used 15 vCPU-hours and 60 s of an H100."]}}